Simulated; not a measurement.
{"formula": "CaLaIn", "space_group": "P3m1", "property": "plasma frequency and Fermi velocity", "method": {"name": "r²SCAN", "program": "The DFT code and BoltzTraP2 26.3.1", "known_error": "In our tests on 28 metals, its plasma frequencies missed the measured ones by 13% in the median and were mostly too high, most of all in the magnets Fe and FeSn, at 1.7 and 2.6 times the measured."}, "notes": ["BoltzTraP2 interpolated the bands from 885 irreducible k-points. The sums over the Fermi surface are at 300 K, without spin–orbit coupling. The plasma frequency is Drude's, unscreened. All electrons are taken to have one mean free path λ, which isn't calculated. Correlations that make electrons heavier are left out."], "caution": "Some of these results are doubtful; see the notes after them.", "structure": {"cell": {"a": 5.546, "c": 7.312}, "sites": [["Ca", "1a", 0, 0, 0], ["Ca", "1b", "1/3", "2/3", 0.227], ["La", "1a", 0, 0, 0.4904], ["La", "1c", "2/3", "1/3", 0.7832], ["In", "1b", "1/3", "2/3", 0.7318], ["In", "1c", "2/3", "1/3", 0.259]], "relaxed_in": "r²SCAN", "starting_structure": "a calculated one from the Alexandria database"}, "values": {"plasma_frequency_eV": 0.72, "rms_fermi_velocity_1e5_m_per_s": 2.57, "resistivity_times_mean_free_path_1e-16_ohm_m2": 279, "lowest_plasma_frequency_eV": 0.68, "highest_plasma_frequency_eV": 0.74, "resistivity_times_mean_free_path_along_best_axis_1e-16_ohm_m2": 275, "resistivity_times_mean_free_path_along_worst_axis_1e-16_ohm_m2": 281}, "ground_state": {"method": "r²SCAN", "program": "dft", "energy_above_hull_meV_per_atom": 81, "magnetic_order": "none"}, "notes_on_the_results": {"notes": ["The plasma frequency is 0.74 eV in the ab plane and 0.68 along c, with a root mean square of 0.72. On their own k-mesh, these sums have 0.098 states per eV and atom at the Fermi level.", "The resistivity times λ is 281 × 10⁻¹⁶ Ω m² in the ab plane and 275 along c, with a harmonic mean of 279.", "In this method it has few carriers, whose number rests on a slight overlap of the bands, so these figures are only rough.", "The remaining notes are on the crystal's structure and ground state.", "The crystal lies 81 meV per atom above another structure of this formula, one from OQMD in space group P6_3/mmc.", "The ground state's bands, in r²SCAN, touch or overlap only slightly, and that functional can close a real gap."]}, "run_times": {"this_property": ["r²SCAN single point with band energies, 2 runs (6 atoms, 288 k-points): 18 s (bands at 60 k-points) and 26 s (bands at 131 k-points) on 4 vCPUs (Intel Xeon).", "r²SCAN single point with band energies, 5 runs (6 atoms, 288 k-points): from 16 s (bands at 320 k-points) to 35 s (bands at 885 k-points) on 16 vCPUs (Intel Xeon), summing to 1.8 min.", "BoltzTraP2, band interpolation and Boltzmann transport, 4 runs (6 atoms, 5 bands): from 2 s (60 irreducible k-points) to 5 s (885 irreducible k-points) on 4 vCPUs (AMD EPYC), summing to 11 s.", "Together these used 33 vCPU-minutes."]}}